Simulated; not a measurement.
{"formula": "Mg2CdSeS2", "space_group": "Cmc2_1", "property": "point defect", "of": {"defect": "Se vacancy"}, "method": {"name": "r²SCAN+rVV10 supercell at one k-point, searched from several starting structures in PBEsol, corrected for its size, and set against HSE06's band edges", "program": "VASP 6.6.1, with our DFT code for the band edges and the permittivity, and pydefect 0.10.1 for the correction", "known_error": "Seven anion vacancies' levels were 0.6 eV from measured ones on average; formation energies were 0.5 eV off for Schottky and Frenkel pairs, nearly all in halides, and a like calculation of neutral oxygen vacancies was 0.8 eV off."}, "notes": ["Charges from +2 to −2 were calculated, in a supercell of 48 atoms whose images lie 9.7 Å apart. There, at one mean-value k-point, away from Γ, VASP relaxed 13 defect structures with PBEsol, and then, with r²SCAN+rVV10, the best at each charge that the defect held. A relaxation stops, often at its first step in the second functional, once it is predicted to gain under 4 meV more in the first or 8 meV in the second, and that gain is counted. One that runs out of steps may have up to 50 meV left. The size correction (after Kumagai and Oba) uses a static permittivity of 7.0 to 7.7 by axis.", "The remaining notes are on the crystal's structure and ground state.", "The gap in r²SCAN+rVV10 is typically 20 to 30% too narrow, by our tests."], "caution": "Some of these results are doubtful; see the notes after them.", "values": {"host_band_gap_eV": 3.44, "stable_charges": [2, 0], "transition_levels": [{"charges": "+2/0", "above_valence_band_eV": 1.63, "below_conduction_band_eV": 1.81}], "formation_energy_with_fermi_level_at_valence_band_top_eV": {"+2": -1.33, "+1": 0.63, "0": 1.93, "-1": 5.48, "-2": 9.21}, "formation_energy_with_fermi_level_in_mid_gap_eV": 1.93, "growth_for_these_energies": {"favours_the_defect": "most", "chemical_potentials_from_elements_at_0_K_eV": {"Se": -1.45}, "in_equilibrium_with": ["the phases into which the crystal would decompose, in its place", "elemental Cd", "solid CdSe from the Materials Project"]}, "opposite_growth": {"chemical_potentials_from_elements_at_0_K_eV": {"Se": 0.0}, "in_equilibrium_with": ["the phases into which the crystal would decompose, in its place", "elemental Se"], "adds_to_formation_energy_eV": 1.45}, "capture_of_a_carrier": {"charge_before": 1, "captures": "hole", "zero_phonon_line_eV": 1.96, "relaxation_energy_eV": 1.29, "mean_phonon_energy_meV": 18, "huang_rhys_factor": 70.8, "classical_barrier_to_nonradiative_capture_eV": 0.09, "emission_peak_if_radiative_eV": 0.67, "emission_width_at_300_K_eV": 0.62}}, "structure": {"cell": {"a": 12.379, "b": 7.112, "c": 6.644}, "sites": [["Mg", "8b", 0.1739, 0.1601, 0], ["Cd", "4a", 0, 0.3201, 0.4829], ["Se", "4a", 0, 0.3205, 0.8823], ["S", "8b", 0.1735, 0.1604, 0.3684]], "relaxed_in": "r²SCAN+rVV10", "starting_structure": "a calculated one from the Alexandria database"}, "ground_state": {"method": "r²SCAN+rVV10", "program": "our DFT code", "energy_above_hull_meV_per_atom": 59, "magnetic_order": "none"}, "notes_on_the_results": {"notes": ["Aligned by the mean electrostatic potential, HSE06's valence-band top lies 0.37 eV below r²SCAN+rVV10's, and its conduction-band bottom 0.14 eV above r²SCAN+rVV10's, whose gap is 2.92 eV with the supercell's settings. Unless it is said below, a deep level stays put while those edges move, so its depth changes by that edge's shift.", "The level (+2/0) takes more than one electron at once (negative U), and there the charge +1 lies 0.33 eV higher. No negative state was found to be stable in the gap (though the crossing (0/−1) lies only 0.12 eV inside the conduction band).", "At a charge of +2, its 2 nearest Mg (at first 2.56 Å away) move about 0.6 Å outwards, and its 2 nearest Cd (at first 2.65 Å away) move about 0.65 Å outwards. At a charge of 0, its 2 nearest Mg (at first 2.56 Å away) move by under 0.05 Å on average, and its 2 nearest Cd (at first 2.65 Å away) move about 0.7 Å inwards.", "At a charge of −2 it or the atoms near it can rearrange, but the best such structure that was found misses being stable by 0.41 eV where it comes nearest: one Cd atom nearby moves 1.2 Å, and then has 1 S at 2.77 Å, 2 Mg at 2.82 to 3.33 Å, 1 Se at 2.83 Å and 1 Cd at 3.33 Å, while one other Cd atom moves 1.0 Å towards the site.", "These energies put the crystal 59 meV per atom above its competing phases of other formulas, so it is taken as level with them, which narrows the chemical potentials' range or fixes them.", "At a charge of +1 the defect can capture a hole from the valence-band top, which frees 1.96 eV. The atoms then move, by 10.4 amu^½ Å in mass-weighted distance, and give 1.29 eV to phonons, so the emission peaks at 0.67 eV. Of that relaxation, 0.21 eV is the correction for the cell's size, mostly for the ions' polarisation beyond it. The motion and its forces are only those within the cell. By the forces that set off that motion, the phonons' mean energy is 18 meV, and so the Huang–Rhys factor is 71. That makes the band 0.36 eV wide at half its height in the cold, and 0.62 eV at 300 K. The two states' parabolas cross 0.09 eV up, which is the classical barrier to capture without light. Any error in HSE06's gap passes into these energies. This capture is at the level (+2/+1), 1.96 eV above the valence-band top and 1.48 eV below the conduction-band bottom. That isn't among the levels above, since the state at a charge of +1 misses being stable by 0.33 eV where it comes nearest. In that state, with one unpaired electron and 39% of the atoms' spin on one Cd, its 2 nearest Mg (at first 2.56 Å away) move about 0.15 Å outwards, and its 2 nearest Cd (at first 2.65 Å away) move by up to 0.6 Å outwards and 0.3 Å inwards. Stiff modes rule the phonons' mean energy, so the Huang–Rhys factor is a lower bound. The hole is taken from its band's edge, though by this method it first traps itself in this crystal, by 0.27 eV, which would lower the zero-phonon line by as much. In our tests in GaN, this method's emission peaks were 0.15 to 0.9 eV too low.", "With the Fermi level less than 0.67 eV above the valence-band top its energy is below zero, so it would form until it had pushed the Fermi level back. No growth is in equilibrium with so unstable a crystal. Its own atoms' chemical potentials are on average 0.06 eV higher than those that are used, and one element's may be many times that, which would shift the formation energies, but not the levels.", "Only the nearest neighbours are listed, so longer bonds may be left out. HSE06 often makes so wide a gap too narrow, by a few tenths of an eV or, in the widest, by over 2 eV, so levels may lie further from one edge or both than is given, and one just inside the true gap may be missed. The edges' error also passes into the formation energies of charged states, and of those with a shallow or localised carrier."]}, "run_times": {"this_property": ["Our DFT code, r²SCAN single point, 2 runs (12 atoms): 8 s (36 k-points) and 43 s (128 k-points) on 4 vCPUs.", "Our DFT code, r²SCAN single point with band energies, 3 runs (12 atoms): from 18 s (36 k-points, bands at 4 k-points) to 36 s (36 k-points, bands at 63 k-points) on 4 vCPUs (Intel Xeon), summing to 77 s.", "Our DFT code, HSE06 single point with band energies (12 atoms, 36 k-points, bands at 1 k-point): 70 s on 16 vCPUs (Intel Xeon).", "Our DFT code, r²SCAN DFPT Γ-point phonons, permittivity and Born charges with their ground state (12 atoms, 72 k-points, further k-points of its own for the field's response): 35 s on 16 vCPUs (AMD EPYC).", "pydefect, finite-size charge corrections, 16 runs: 2 to 4 s each on 4 vCPUs, summing to 41 s.", "Its runs, timed or not, include those on the perfect crystal, and any on an element, but not those behind its hull of competing phases."]}}